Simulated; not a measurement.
{"formula": "YPdAl4Ge2", "space_group": "R-3m", "property": "plasma frequency and Fermi velocity", "method": {"name": "r²SCAN", "program": "The DFT code and BoltzTraP2 26.3.1", "known_error": "In our tests on 28 metals, its plasma frequencies missed the measured ones by 13% in the median and were mostly too high, most of all in the magnets Fe and FeSn, at 1.7 and 2.6 times the measured."}, "notes": ["BoltzTraP2 interpolated the bands from 169 irreducible k-points. The sums over the Fermi surface are at 300 K, without spin–orbit coupling. The plasma frequency is Drude's, unscreened. All electrons are taken to have one mean free path λ, which isn't calculated. Correlations that make electrons heavier are left out."], "structure": {"cell": {"a": 4.146, "c": 31.274}, "sites": [["Y", "3a", 0, 0, 0], ["Pd", "3b", 0, 0, 0.5], ["Al", "6c", 0, 0, 0.1917], ["Al", "6c", 0, 0, 0.4196], ["Ge", "6c", 0, 0, 0.2776]], "relaxed_in": "r²SCAN", "starting_structure": "a calculated one, made by putting other elements into a structure from the Materials Project or the Crystallography Open Database and relaxing it with the learned potential PET-OMat"}, "values": {"plasma_frequency_eV": 3.76, "rms_fermi_velocity_1e5_m_per_s": 7.32, "resistivity_times_mean_free_path_1e-16_ohm_m2": 27.7, "lowest_plasma_frequency_eV": 2.57, "highest_plasma_frequency_eV": 4.23, "resistivity_times_mean_free_path_along_best_axis_1e-16_ohm_m2": 21.2, "resistivity_times_mean_free_path_along_worst_axis_1e-16_ohm_m2": 70.6}, "ground_state": {"method": "r²SCAN", "program": "dft", "energy_above_hull_meV_per_atom": 0, "magnetic_order": "none"}, "notes_on_the_results": {"notes": ["The plasma frequency is 4.23 eV in the ab plane and 2.57 along c, with a root mean square of 3.76. On their own k-mesh, these sums have 0.20 states per eV and atom at the Fermi level.", "The resistivity times λ is 21.2 × 10⁻¹⁶ Ω m² in the ab plane and 70.6 along c, with a harmonic mean of 27.7."]}, "run_times": {"this_property": ["r²SCAN single point with band energies (8 atoms, 392 k-points, bands at 66 k-points): 13 s on 4 vCPUs (AMD EPYC).", "r²SCAN single point with band energies, 2 runs (8 atoms, 392 k-points): 8 s (bands at 169 k-points) and 10 s (bands at 320 k-points) on 16 vCPUs (AMD EPYC).", "BoltzTraP2, band interpolation and Boltzmann transport, 2 runs (8 atoms): 11 s (5 bands, 66 irreducible k-points) and 12 s (4 bands, 169 irreducible k-points) on 4 vCPUs (Intel Xeon).", "Together these used 7.2 vCPU-minutes."]}}